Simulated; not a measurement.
{"formula": "PtSn", "space_group": "Pnma", "property": "Mössbauer parameters", "of": {"nucleus": "119Sn"}, "method": {"name": "r²SCAN", "program": "dft", "known_error": "In our tests its isomer shifts missed 27 measured ones by 0.12 mm/s on average, and its splittings were typically a quarter off, and too large for tin(II)."}, "notes": ["The parameters are for atoms at rest. Velocities are for the γ ray of 23.87 keV. The splitting has the sign of eQVzz, for the excited level's tabulated quadrupole moment Q of −132 mb (Stone, IAEA, INDC(NDS)-0833, 2021).", "The isomer shift is against CaSnO₃ or SnO₂, from the density at the nucleus by a straight line that is fitted to the measured shifts of 27 sites. How well it ranks similar crystals hasn't been tested.", "Spin–orbit coupling is left out, which can move the gradients at and beside Pt and Sn. In our tests it moved some heavy elements' by next to nothing, and Bi's in Bi₂Se₃ by over half."], "structure": {"cell": {"a": 6.158, "b": 3.974, "c": 6.401}, "sites": [["Pt", "4c", 0.0078, 0.25, 0.1929], ["Sn", "4c", 0.1927, 0.25, 0.5934]], "relaxed_in": "r²SCAN", "starting_structure": "a calculated one from the Alexandria database"}, "values": {"sites": {"Sn": {"isomer_shift_mm_per_s": 1.73, "quadrupole_splitting_mm_per_s": -0.83, "Vzz_1e21_V_per_m2": 9.13, "asymmetry": 0.77, "Vzz_axis": "at 85° to its shortest bond (to Pt)"}}}, "ground_state": {"method": "r²SCAN", "program": "dft", "energy_above_hull_meV_per_atom": 77, "magnetic_order": "none"}, "notes_on_the_results": {"notes": ["By Löwdin's projections, Sn's valence shell holds 1.46 s and 2.63 p electrons, of which the p orbital along the axis of Vzz holds 0.82 electrons, and the two across it 0.91 each on average. These counts move charge from anions to cations, so they compare only between sites with like neighbours, and to about 0.03 electron. In our tests an imbalance of under 0.2 electron followed the gradient poorly. In a few test crystals an s electron was worth about +3.6 mm/s of shift, and a p electron −0.4.", "The remaining notes are on the crystal's structure and ground state.", "The crystal lies 77 meV per atom above another structure of this formula, a measured one (COD 1539840) in space group P6_3/mmc."]}, "run_times": {"this_property": ["r²SCAN single point with electric field gradients, 2 runs (8 atoms): 16 s (1,176 k-points) and 31 s (2,520 k-points) on 16 vCPUs (Intel Xeon).", "r²SCAN single point (8 atoms, 540 k-points): 33 s on 4 vCPUs (Intel Xeon).", "Together these used 15 vCPU-minutes."]}}